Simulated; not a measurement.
{"material": "amorphous Ti₀.₇Si₀.₃O₂ on 4H-SiC", "family": "amorphous insulators on GaN and silicon carbide", "design": {"channel": "4H-SiC", "host": "Ti", "guest": "Si", "share": 0.3, "nitrogen": 0}, "what": "one periodic stack of amorphous Ti₀.₇Si₀.₃O₂ and 4H-SiC(0001), with two interfaces", "formula": "Ti23C120H24O78Si130", "method": "Quenched from the melt with the learned potential PET-MAD, and partly relaxed in r²SCAN with the channel's inner planes held. The barriers use this stack's line-up, HSE06 edges for the channel, and dielectric-dependent PBE0 edges for the vibrating glass. The channel is two mirrored halves, whose backs are capped with hydrogen and face each other across a gap.", "check_against_measurements": {"summary": "Barriers for holes were compared with 18 photoemission values from three groups, mostly of simple oxides on GaN. A change of insulator within one group's values was 0.63 eV off, against 1.03 eV for predicting no change, but among the metal oxides alone it was hardly better than predicting no change. Barriers for electrons failed the same check (1.6 eV off, no better than no change), and oxynitrides, the interface's own dipole and the other properties are unchecked.", "properties": {"barrier for holes": {"bar": "missed, with an error in a change of 0.63 eV, where 0.5 was allowed and predicting no change gives 1.03", "least_change_taken_as_resolved": "0.65 eV"}}, "failed": {"barrier for electrons": "an error in a change of 1.63 eV, against a bar of 0.50 and 1.60 for predicting no change"}}, "known_limit": "Against 12 measured cases on GaN and SiC, ten of this method's conduction edges were within about 0.8 eV, as often high as low. MgO's was about 3 eV too low, and that of an oxide of Al and Ti 1.5 eV too high. So a change in the barrier for electrons between insulators was no better than predicting none.", "caveats": ["By our own rule, a cell is partly crystallised if its cations' strongest Bragg peak is over half a perfect crystal's. Glassy ones have 0.15 to 0.4 of it, and some lie between.", "The hybrid's gaps of these glasses can miss those of real films by about 2 eV either way. Silica's is 9.9 eV against a measured 8.9 (Afanas'ev and Stesmans, 2000), and MgO's barriers on GaN are 2.3 eV for holes and 0.1 for electrons, against a measured 1.2 and 2.8 (Supardan and colleagues, 2019)."], "quench_ps": 14.1, "partly_crystallised": false, "strongest_bragg_peak_of_the_cations": 0.208, "barriers_ev": {"electrons": 0.391, "holes": 2.378}, "r2scan_gap_at_one_k_point_ev": 1.901, "largest_force_left_ev_angstrom": 0.129, "structure_from_learned_potential": {"lattice_angstrom": [[9.228, 5.328, 0.0], [-9.228, 5.328, 0.0], [0.0, 0.0, 44.832]], "sites_fractional": [["Si", 0.0048, 0.5046, 0.6108], ["Si", 0.1646, 0.8341, 0.6115], ["Si", 0.9999, 0.0035, 0.6111], ["Si", 0.1684, 0.3402, 0.6105], ["Si", 0.334, 0.668, 0.6115], ["Si", 0.3325, 0.1739, 0.6125], ["Si", 0.5018, 0.5098, 0.6116], ["Si", 0.6698, 0.8378, 0.6112], ["Si", 0.5021, 0.0053, 0.6113], ["Si", 0.6669, 0.3356, 0.6106], ["Si", 0.8371, 0.6769, 0.6116], ["Si", 0.8313, 0.1698, 0.6107], ["C", 0.1695, 0.6704, 0.5968], ["C", 0.3332, 0.0044, 0.599], ["C", 0.1662, 0.1709, 0.5978], ["C", 0.3348, 0.5038, 0.5963], ["C", 0.501, 0.8365, 0.5982], ["C", 0.5008, 0.3395, 0.5984], ["C", 0.6696, 0.672, 0.5969], ["C", 0.8339, 0.0043, 0.5973], ["C", 0.6666, 0.1699, 0.5958], ["C", 0.8357, 0.5058, 0.5988], ["C", 0.0022, 0.8389, 0.5965], ["C", 0.9991, 0.3356, 0.5972], ["Si", 0.1673, 0.6672, 0.555], ["Si", 0.3332, 0.0009, 0.5559], ["Si", 0.1666, 0.1672, 0.5554], ["Si", 0.3337, 0.5007, 0.5549], ["Si", 0.5001, 0.8337, 0.5555], ["Si", 0.4998, 0.3343, 0.5556], ["Si", 0.6672, 0.6676, 0.5551], ["Si", 0.8332, 0.0005, 0.5551], ["Si", 0.6665, 0.167, 0.5546], ["Si", 0.8338, 0.5012, 0.5556], ["Si", 0.0003, 0.8342, 0.555], ["Si", 0.9997, 0.3336, 0.555], ["C", 0.1667, 0.5, 0.5412], ["C", 0.3333, 0.8333, 0.5412], ["C", 0.1667, 1.0, 0.5412], ["C", 0.3333, 0.3333, 0.5412], ["C", 0.5, 0.6667, 0.5412], ["C", 0.5, 0.1667, 0.5412], ["C", 0.6667, 0.5, 0.5412], ["C", 0.8333, 0.8333, 0.5412], ["C", 0.6667, 1.0, 0.5412], ["C", 0.8333, 0.3333, 0.5412], ["C", 0.0, 0.6667, 0.5412], ["C", 0.0, 0.1667, 0.5412], ["Si", 0.1667, 0.5, 0.4989], ["Si", 0.3333, 0.8333, 0.4989], ["Si", 0.1667, 1.0, 0.4989], ["Si", 0.3333, 0.3333, 0.4989], ["Si", 0.5, 0.6667, 0.4989], ["Si", 0.5, 0.1667, 0.4989], ["Si", 0.6667, 0.5, 0.4989], ["Si", 0.8333, 0.8333, 0.4989], ["Si", 0.6667, 1.0, 0.4989], ["Si", 0.8333, 0.3333, 0.4989], ["Si", 0.0, 0.6667, 0.4989], ["Si", 0.0, 0.1667, 0.4989], ["C", 0.1667, 0.6667, 0.4849], ["C", 0.3333, 0.0, 0.4849], ["C", 0.1667, 0.1667, 0.4849], ["C", 0.3333, 0.5, 0.4849], ["C", 0.5, 0.8333, 0.4849], ["C", 0.5, 0.3333, 0.4849], ["C", 0.6667, 0.6667, 0.4849], ["C", 0.8333, 0.0, 0.4849], ["C", 0.6667, 0.1667, 0.4849], ["C", 0.8333, 0.5, 0.4849], ["C", 0.0, 0.8333, 0.4849], ["C", 0.0, 0.3333, 0.4849], ["Si", 0.1667, 0.6667, 0.4428], ["Si", 0.3333, 0.0, 0.4428], ["Si", 0.1667, 0.1667, 0.4428], ["Si", 0.3333, 0.5, 0.4428], ["Si", 0.5, 0.8333, 0.4428], ["Si", 0.5, 0.3333, 0.4428], ["Si", 0.6667, 0.6667, 0.4428], ["Si", 0.8333, 0.0, 0.4428], ["Si", 0.6667, 0.1667, 0.4428], ["Si", 0.8333, 0.5, 0.4428], ["Si", 0.0, 0.8333, 0.4428], ["Si", 0.0, 0.3333, 0.4428], ["C", 1.0, 0.5, 0.4289], ["C", 0.1667, 0.8333, 0.4289], ["C", 0.0, 0.0, 0.4289], ["C", 0.1667, 0.3333, 0.4289], ["C", 0.3333, 0.6667, 0.4289], ["C", 0.3333, 0.1667, 0.4289], ["C", 0.5, 0.5, 0.4289], ["C", 0.6667, 0.8333, 0.4289], ["C", 0.5, 1.0, 0.4289], ["C", 0.6667, 0.3333, 0.4289], ["C", 0.8333, 0.6667, 0.4289], ["C", 0.8333, 0.1667, 0.4289], ["Si", 1.0, 0.5, 0.3866], ["Si", 0.1667, 0.8333, 0.3866], ["Si", 0.0, 0.0, 0.3866], ["Si", 0.1667, 0.3333, 0.3866], ["Si", 0.3333, 0.6667, 0.3866], ["Si", 0.3333, 0.1667, 0.3866], ["Si", 0.5, 0.5, 0.3866], ["Si", 0.6667, 0.8333, 0.3866], ["Si", 0.5, 1.0, 0.3866], ["Si", 0.6667, 0.3333, 0.3866], ["Si", 0.8333, 0.6667, 0.3866], ["Si", 0.8333, 0.1667, 0.3866], ["C", 0.1667, 0.6667, 0.3725], ["C", 0.3333, 0.0, 0.3725], ["C", 0.1667, 0.1667, 0.3725], ["C", 0.3333, 0.5, 0.3725], ["C", 0.5, 0.8333, 0.3725], ["C", 0.5, 0.3333, 0.3725], ["C", 0.6667, 0.6667, 0.3725], ["C", 0.8333, 0.0, 0.3725], ["C", 0.6667, 0.1667, 0.3725], ["C", 0.8333, 0.5, 0.3725], ["C", 0.0, 0.8333, 0.3725], ["C", 0.0, 0.3333, 0.3725], ["H", 0.1667, 0.6667, 0.3487], ["H", 0.3333, 0.0, 0.3487], ["H", 0.1667, 0.1667, 0.3487], ["H", 0.3333, 0.5, 0.3487], ["H", 0.5, 0.8333, 0.3487], ["H", 0.5, 0.3333, 0.3487], ["H", 0.6667, 0.6667, 0.3487], ["H", 0.8333, 0.0, 0.3487], ["H", 0.6667, 0.1667, 0.3487], ["H", 0.8333, 0.5, 0.3487], ["H", 0.0, 0.8333, 0.3487], ["H", 0.0, 0.3333, 0.3487], ["Si", 0.9963, 0.5059, 0.999], ["Si", 0.1644, 0.8348, 0.9996], ["Si", 0.9961, 0.9986, 0.0022], ["Si", 0.1638, 0.3356, 0.0], ["Si", 0.3322, 0.6682, 0.9994], ["Si", 0.3275, 0.1661, 0.0002], ["Si", 0.4972, 0.4984, 0.9999], ["Si", 0.6683, 0.8366, 0.9997], ["Si", 0.4922, 0.9955, 0.999], ["Si", 0.6618, 0.3316, 0.0002], ["Si", 0.8296, 0.6653, 0.9998], ["Si", 0.8328, 0.1663, 0.0001], ["C", 0.1661, 0.6692, 0.0136], ["C", 0.3292, 0.0005, 0.0138], ["C", 0.1634, 0.1679, 0.0143], ["C", 0.3319, 0.5015, 0.0134], ["C", 0.4994, 0.8333, 0.0135], ["C", 0.4955, 0.3315, 0.0144], ["C", 0.6639, 0.667, 0.0131], ["C", 0.8317, 0.0011, 0.0152], ["C", 0.6629, 0.1638, 0.0125], ["C", 0.8281, 0.4985, 0.0142], ["C", 0.9979, 0.8315, 0.0142], ["C", 0.9971, 0.3369, 0.0131], ["Si", 0.1667, 0.6673, 0.0559], ["Si", 0.3326, 1.0, 0.0561], ["Si", 0.1665, 0.1672, 0.0564], ["Si", 0.3332, 0.5006, 0.0559], ["Si", 0.5, 0.8333, 0.0558], ["Si", 0.4992, 0.333, 0.0562], ["Si", 0.6661, 0.6667, 0.0558], ["Si", 0.8328, 0.0002, 0.0567], ["Si", 0.6659, 0.1659, 0.0556], ["Si", 0.8324, 0.4997, 0.0561], ["Si", 0.9999, 0.8326, 0.0563], ["Si", 0.9994, 0.3342, 0.0557], ["C", 0.1667, 0.5, 0.0701], ["C", 0.3333, 0.8333, 0.0701], ["C", 0.1667, 1.0, 0.0701], ["C", 0.3333, 0.3333, 0.0701], ["C", 0.5, 0.6667, 0.0701], ["C", 0.5, 0.1667, 0.0701], ["C", 0.6667, 0.5, 0.0701], ["C", 0.8333, 0.8333, 0.0701], ["C", 0.6667, 1.0, 0.0701], ["C", 0.8333, 0.3333, 0.0701], ["C", 0.0, 0.6667, 0.0701], ["C", 0.0, 0.1667, 0.0701], ["Si", 0.1667, 0.5, 0.1123], ["Si", 0.3333, 0.8333, 0.1123], ["Si", 0.1667, 1.0, 0.1123], ["Si", 0.3333, 0.3333, 0.1123], ["Si", 0.5, 0.6667, 0.1123], ["Si", 0.5, 0.1667, 0.1123], ["Si", 0.6667, 0.5, 0.1123], ["Si", 0.8333, 0.8333, 0.1123], ["Si", 0.6667, 1.0, 0.1123], ["Si", 0.8333, 0.3333, 0.1123], ["Si", 0.0, 0.6667, 0.1123], ["Si", 0.0, 0.1667, 0.1123], ["C", 0.1667, 0.6667, 0.1264], ["C", 0.3333, 0.0, 0.1264], ["C", 0.1667, 0.1667, 0.1264], ["C", 0.3333, 0.5, 0.1264], ["C", 0.5, 0.8333, 0.1264], ["C", 0.5, 0.3333, 0.1264], ["C", 0.6667, 0.6667, 0.1264], ["C", 0.8333, 0.0, 0.1264], ["C", 0.6667, 0.1667, 0.1264], ["C", 0.8333, 0.5, 0.1264], ["C", 0.0, 0.8333, 0.1264], ["C", 0.0, 0.3333, 0.1264], ["Si", 0.1667, 0.6667, 0.1685], ["Si", 0.3333, 0.0, 0.1685], ["Si", 0.1667, 0.1667, 0.1685], ["Si", 0.3333, 0.5, 0.1685], ["Si", 0.5, 0.8333, 0.1685], ["Si", 0.5, 0.3333, 0.1685], ["Si", 0.6667, 0.6667, 0.1685], ["Si", 0.8333, 0.0, 0.1685], ["Si", 0.6667, 0.1667, 0.1685], ["Si", 0.8333, 0.5, 0.1685], ["Si", 0.0, 0.8333, 0.1685], ["Si", 0.0, 0.3333, 0.1685], ["C", 1.0, 0.5, 0.1824], ["C", 0.1667, 0.8333, 0.1824], ["C", 0.0, 0.0, 0.1824], ["C", 0.1667, 0.3333, 0.1824], ["C", 0.3333, 0.6667, 0.1824], ["C", 0.3333, 0.1667, 0.1824], ["C", 0.5, 0.5, 0.1824], ["C", 0.6667, 0.8333, 0.1824], ["C", 0.5, 1.0, 0.1824], ["C", 0.6667, 0.3333, 0.1824], ["C", 0.8333, 0.6667, 0.1824], ["C", 0.8333, 0.1667, 0.1824], ["Si", 1.0, 0.5, 0.2246], ["Si", 0.1667, 0.8333, 0.2246], ["Si", 0.0, 0.0, 0.2246], ["Si", 0.1667, 0.3333, 0.2246], ["Si", 0.3333, 0.6667, 0.2246], ["Si", 0.3333, 0.1667, 0.2246], ["Si", 0.5, 0.5, 0.2246], ["Si", 0.6667, 0.8333, 0.2246], ["Si", 0.5, 1.0, 0.2246], ["Si", 0.6667, 0.3333, 0.2246], ["Si", 0.8333, 0.6667, 0.2246], ["Si", 0.8333, 0.1667, 0.2246], ["C", 0.1667, 0.6667, 0.2387], ["C", 0.3333, 0.0, 0.2387], ["C", 0.1667, 0.1667, 0.2387], ["C", 0.3333, 0.5, 0.2387], ["C", 0.5, 0.8333, 0.2387], ["C", 0.5, 0.3333, 0.2387], ["C", 0.6667, 0.6667, 0.2387], ["C", 0.8333, 0.0, 0.2387], ["C", 0.6667, 0.1667, 0.2387], ["C", 0.8333, 0.5, 0.2387], ["C", 0.0, 0.8333, 0.2387], ["C", 0.0, 0.3333, 0.2387], ["H", 0.1667, 0.6667, 0.2626], ["H", 0.3333, 0.0, 0.2626], ["H", 0.1667, 0.1667, 0.2626], ["H", 0.3333, 0.5, 0.2626], ["H", 0.5, 0.8333, 0.2626], ["H", 0.5, 0.3333, 0.2626], ["H", 0.6667, 0.6667, 0.2626], ["H", 0.8333, 0.0, 0.2626], ["H", 0.6667, 0.1667, 0.2626], ["H", 0.8333, 0.5, 0.2626], ["H", 0.0, 0.8333, 0.2626], ["H", 0.0, 0.3333, 0.2626], ["O", 0.0993, 0.2978, 0.8088], ["Ti", 0.223, 0.2546, 0.8289], ["O", 0.0065, 0.8424, 0.918], ["O", 0.8468, 0.5141, 0.6849], ["O", 0.5509, 0.3805, 0.9072], ["Ti", 0.8133, 0.8789, 0.8037], ["O", 0.3412, 0.5567, 0.7022], ["O", 0.1654, 0.84, 0.9616], ["Ti", 0.6389, 0.6827, 0.8468], ["O", 0.6613, 0.5145, 0.8526], ["O", 0.5636, 0.9582, 0.8582], ["O", 0.3343, 0.0854, 0.6992], ["Ti", 0.9986, 0.9994, 0.7526], ["O", 0.3368, 0.6569, 0.6481], ["Si", 0.4365, 0.2854, 0.7743], ["O", 0.6822, 0.9207, 0.7864], ["O", 0.6386, 0.1843, 0.8929], ["Si", 0.3574, 0.543, 0.8743], ["Ti", 0.5175, 0.689, 0.6725], ["O", 0.1557, 0.6525, 0.6956], ["O", 0.1694, 0.3629, 0.6465], ["O", 0.2092, 0.2412, 0.6981], ["O", 0.4478, 0.1636, 0.7545], ["Si", 0.0529, 0.3218, 0.7753], ["O", 0.5072, 0.6764, 0.8188], ["O", 0.6699, 0.2035, 0.6963], ["Ti", 0.926, 0.4096, 0.8241], ["O", 0.4951, 0.8325, 0.6929], ["O", 0.0313, 0.2018, 0.7476], ["O", 0.4386, 0.2069, 0.8585], ["O", 0.9927, 0.5333, 0.9636], ["Ti", 0.869, 0.8606, 0.6756], ["O", 0.5298, 0.6453, 0.8802], ["Ti", 0.8308, 0.0097, 0.941], ["O", 0.1607, 0.108, 0.856], ["O", 0.2774, 0.0838, 0.9067], ["Ti", 0.1236, 0.0089, 0.9334], ["O", 0.3196, 0.2173, 0.8011], ["O", 0.9848, 0.995, 0.6476], ["O", 0.6926, 0.8586, 0.9633], ["Ti", 0.496, 0.3304, 0.9445], ["O", 0.9734, 0.8038, 0.6977], ["Si", 0.0494, 0.2045, 0.7092], ["O", 0.0213, 0.4835, 0.8604], ["Ti", 0.6137, 0.3243, 0.8741], ["O", 0.328, 0.4219, 0.8488], ["Ti", 0.7112, 0.6593, 0.7355], ["O", 0.4989, 0.3622, 0.6912], ["Ti", 0.3597, 0.5163, 0.7427], ["O", 0.4585, 0.9686, 0.9633], ["O", 0.9375, 0.0303, 0.7069], ["O", 0.7499, 0.681, 0.8076], ["Ti", 0.1214, 0.3221, 0.9247], ["O", 0.3907, 0.7115, 0.7528], ["O", 0.494, 0.4806, 0.9633], ["Si", 0.6672, 0.1682, 0.6615], ["O", 0.8097, 0.1681, 0.6474], ["O", 0.5245, 0.0263, 0.6477], ["Ti", 0.3402, 0.7571, 0.7158], ["O", 0.7284, 0.0028, 0.9085], ["O", 0.2789, 0.4473, 0.9039], ["O", 0.9897, 0.9931, 0.9659], ["O", 0.0282, 0.515, 0.6474], ["O", 0.3238, 0.1893, 0.6484], ["Ti", 0.3719, 0.8388, 0.85], ["Ti", 0.4927, 0.7844, 0.7894], ["O", 0.303, 0.6541, 0.8639], ["O", 0.6753, 0.8332, 0.6482], ["O", 0.6427, 0.3246, 0.9637], ["O", 0.742, 0.3395, 0.8374], ["O", 0.9246, 0.5615, 0.8091], ["O", 0.321, 0.1678, 0.9629], ["O", 0.9123, 0.3283, 0.7847], ["Si", 0.0191, 0.5198, 0.8953], ["O", 0.3835, 0.8425, 0.8094], ["Si", 0.5989, 0.0161, 0.8925], ["O", 0.8783, 0.5359, 0.9049], ["Si", 0.3413, 0.2252, 0.6837], ["O", 0.3221, 0.894, 0.7347], ["O", 0.711, 0.49, 0.7345], ["Ti", 0.731, 0.5019, 0.8149], ["O", 0.0364, 0.1212, 0.9191], ["O", 0.9944, 0.0217, 0.7926], ["O", 0.3323, 0.68, 0.9625], ["O", 0.7815, 0.872, 0.8437], ["Si", 0.3215, 0.0417, 0.7338], ["Ti", 0.679, 0.3844, 0.7004], ["O", 0.6629, 0.3103, 0.6468], ["O", 0.8409, 0.1551, 0.9633], ["Ti", 0.0143, 0.6818, 0.6755], ["Ti", 0.9655, 0.6592, 0.9372], ["O", 0.8365, 0.6659, 0.9635], ["O", 0.8522, 0.7037, 0.6478], ["O", 0.5055, 0.5414, 0.6473], ["O", 0.1849, 0.4637, 0.7604], ["O", 0.1651, 0.3418, 0.9639], ["O", 0.5905, 0.3916, 0.7889], ["O", 0.4412, 0.8984, 0.9075], ["O", 0.1667, 0.0134, 0.7463], ["O", 0.3684, 0.355, 0.7517], ["Ti", 0.3227, 0.8151, 0.9394], ["Ti", 0.1556, 0.4867, 0.6729], ["O", 0.9972, 0.3743, 0.9125], ["O", 0.682, 0.7177, 0.6977], ["O", 0.2635, 0.9223, 0.8595], ["O", 0.5562, 0.6239, 0.7557], ["O", 0.1452, 0.8138, 0.6473], ["Si", 0.2813, 0.0748, 0.8705], ["O", 0.0292, 0.3352, 0.6975], ["O", 0.8482, 0.8171, 0.7564], ["O", 0.1436, 0.6675, 0.9134]]}, "structure_after_r2scan": {"lattice_angstrom": [[9.228, 5.328, 0.0], [-9.228, 5.328, 0.0], [0.0, 0.0, 44.832]], "sites_fractional": [["Si", 0.0054, 0.5006, 0.611], ["Si", 0.1648, 0.8302, 0.6116], ["Si", 0.9994, 0.9993, 0.6113], ["Si", 0.1682, 0.3352, 0.6102], ["Si", 0.3339, 0.6635, 0.6117], ["Si", 0.3322, 0.1689, 0.612], ["Si", 0.5014, 0.5044, 0.6113], ["Si", 0.6691, 0.8333, 0.6113], ["Si", 0.5017, 0.0011, 0.6111], ["Si", 0.6666, 0.3314, 0.6107], ["Si", 0.8365, 0.672, 0.6112], ["Si", 0.8317, 0.1661, 0.6105], ["C", 0.1697, 0.6668, 0.597], ["C", 0.3332, 0.0006, 0.5988], ["C", 0.1659, 0.1667, 0.5977], ["C", 0.3345, 0.4998, 0.5963], ["C", 0.5007, 0.8329, 0.5983], ["C", 0.5009, 0.3353, 0.5983], ["C", 0.6691, 0.668, 0.5969], ["C", 0.8335, 0.0006, 0.5974], ["C", 0.6665, 0.1666, 0.5958], ["C", 0.8355, 0.5015, 0.599], ["C", 0.0021, 0.8353, 0.5966], ["C", 0.9993, 0.3322, 0.5971], ["Si", 0.1675, 0.6666, 0.5551], ["Si", 0.3331, 1.0, 0.5558], ["Si", 0.1663, 0.1664, 0.5553], ["Si", 0.3336, 0.5, 0.5549], ["Si", 0.4999, 0.8329, 0.5555], ["Si", 0.5, 0.3337, 0.5556], ["Si", 0.6671, 0.6669, 0.5551], ["Si", 0.8331, 0.9998, 0.5552], ["Si", 0.6665, 0.1665, 0.5546], ["Si", 0.8338, 0.5004, 0.5556], ["Si", 0.0003, 0.8338, 0.555], ["Si", 0.9997, 0.3331, 0.555], ["C", 0.1667, 0.5, 0.5412], ["C", 0.3333, 0.8333, 0.5412], ["C", 0.1667, 1.0, 0.5412], ["C", 0.3333, 0.3333, 0.5412], ["C", 0.5, 0.6667, 0.5412], ["C", 0.5, 0.1667, 0.5412], ["C", 0.6667, 0.5, 0.5412], ["C", 0.8333, 0.8333, 0.5412], ["C", 0.6667, 1.0, 0.5412], ["C", 0.8333, 0.3333, 0.5412], ["C", 0.0, 0.6667, 0.5412], ["C", 0.0, 0.1667, 0.5412], ["Si", 0.1667, 0.5, 0.4989], ["Si", 0.3333, 0.8333, 0.4989], ["Si", 0.1667, 1.0, 0.4989], ["Si", 0.3333, 0.3333, 0.4989], ["Si", 0.5, 0.6667, 0.4989], ["Si", 0.5, 0.1667, 0.4989], ["Si", 0.6667, 0.5, 0.4989], ["Si", 0.8333, 0.8333, 0.4989], ["Si", 0.6667, 1.0, 0.4989], ["Si", 0.8333, 0.3333, 0.4989], ["Si", 0.0, 0.6667, 0.4989], ["Si", 0.0, 0.1667, 0.4989], ["C", 0.1667, 0.6667, 0.4849], ["C", 0.3333, 0.0, 0.4849], ["C", 0.1667, 0.1667, 0.4849], ["C", 0.3333, 0.5, 0.4849], ["C", 0.5, 0.8333, 0.4849], ["C", 0.5, 0.3333, 0.4849], ["C", 0.6667, 0.6667, 0.4849], ["C", 0.8333, 0.0, 0.4849], ["C", 0.6667, 0.1667, 0.4849], ["C", 0.8333, 0.5, 0.4849], ["C", 0.0, 0.8333, 0.4849], ["C", 0.0, 0.3333, 0.4849], ["Si", 0.1667, 0.6667, 0.4428], ["Si", 0.3333, 0.0, 0.4428], ["Si", 0.1667, 0.1667, 0.4428], ["Si", 0.3333, 0.5, 0.4428], ["Si", 0.5, 0.8333, 0.4428], ["Si", 0.5, 0.3333, 0.4428], ["Si", 0.6667, 0.6667, 0.4428], ["Si", 0.8333, 0.0, 0.4428], ["Si", 0.6667, 0.1667, 0.4428], ["Si", 0.8333, 0.5, 0.4428], ["Si", 0.0, 0.8333, 0.4428], ["Si", 0.0, 0.3333, 0.4428], ["C", 1.0, 0.5, 0.4289], ["C", 0.1667, 0.8333, 0.4289], ["C", 0.0, 0.0, 0.4289], ["C", 0.1667, 0.3333, 0.4289], ["C", 0.3333, 0.6667, 0.4289], ["C", 0.3333, 0.1667, 0.4289], ["C", 0.5, 0.5, 0.4289], ["C", 0.6667, 0.8333, 0.4289], ["C", 0.5, 1.0, 0.4289], ["C", 0.6667, 0.3333, 0.4289], ["C", 0.8333, 0.6667, 0.4289], ["C", 0.8333, 0.1667, 0.4289], ["Si", 1.0, 0.5, 0.3866], ["Si", 0.1667, 0.8333, 0.3866], ["Si", 0.0, 0.0, 0.3866], ["Si", 0.1667, 0.3333, 0.3866], ["Si", 0.3333, 0.6667, 0.3866], ["Si", 0.3333, 0.1667, 0.3866], ["Si", 0.5, 0.5, 0.3866], ["Si", 0.6667, 0.8333, 0.3866], ["Si", 0.5, 1.0, 0.3866], ["Si", 0.6667, 0.3333, 0.3866], ["Si", 0.8333, 0.6667, 0.3866], ["Si", 0.8333, 0.1667, 0.3866], ["C", 0.1667, 0.6667, 0.3725], ["C", 0.3333, 0.0, 0.3725], ["C", 0.1667, 0.1667, 0.3725], ["C", 0.3333, 0.5, 0.3725], ["C", 0.5, 0.8333, 0.3725], ["C", 0.5, 0.3333, 0.3725], ["C", 0.6667, 0.6667, 0.3725], ["C", 0.8333, 0.0, 0.3725], ["C", 0.6667, 0.1667, 0.3725], ["C", 0.8333, 0.5, 0.3725], ["C", 0.0, 0.8333, 0.3725], ["C", 0.0, 0.3333, 0.3725], ["H", 0.1667, 0.6667, 0.3487], ["H", 0.3333, 0.0, 0.3487], ["H", 0.1667, 0.1667, 0.3487], ["H", 0.3333, 0.5, 0.3487], ["H", 0.5, 0.8333, 0.3487], ["H", 0.5, 0.3333, 0.3487], ["H", 0.6667, 0.6667, 0.3487], ["H", 0.8333, 0.0, 0.3487], ["H", 0.6667, 0.1667, 0.3487], ["H", 0.8333, 0.5, 0.3487], ["H", 0.0, 0.8333, 0.3487], ["H", 0.0, 0.3333, 0.3487], ["Si", 0.9978, 0.5029, 0.9997], ["Si", 0.1646, 0.8335, 0.9998], ["Si", 0.9975, 0.9965, 0.0023], ["Si", 0.1646, 0.3338, 0.0007], ["Si", 0.3326, 0.6677, 0.9995], ["Si", 0.3302, 0.1667, 0.9999], ["Si", 0.4994, 0.4988, 0.9999], ["Si", 0.6686, 0.8349, 0.0], ["Si", 0.4933, 0.9955, 0.9991], ["Si", 0.6632, 0.3312, 0.0004], ["Si", 0.8311, 0.6634, 0.0], ["Si", 0.8339, 0.1647, 0.9998], ["C", 0.1666, 0.668, 0.0138], ["C", 0.3302, 0.0003, 0.0137], ["C", 0.1647, 0.1663, 0.0141], ["C", 0.3331, 0.501, 0.0133], ["C", 0.5001, 0.8329, 0.0135], ["C", 0.4971, 0.3317, 0.0145], ["C", 0.6656, 0.6664, 0.0133], ["C", 0.833, 1.0, 0.0151], ["C", 0.6644, 0.1633, 0.0124], ["C", 0.8298, 0.4972, 0.0143], ["C", 0.9984, 0.8301, 0.0145], ["C", 0.9977, 0.3345, 0.0134], ["Si", 0.1667, 0.6671, 0.0559], ["Si", 0.3326, 1.0, 0.0559], ["Si", 0.1667, 0.1667, 0.0563], ["Si", 0.3336, 0.5005, 0.0558], ["Si", 0.5001, 0.8332, 0.0558], ["Si", 0.4993, 0.3329, 0.0562], ["Si", 0.6664, 0.6665, 0.0558], ["Si", 0.8331, 0.0, 0.0566], ["Si", 0.6662, 0.1657, 0.0555], ["Si", 0.8326, 0.4994, 0.0561], ["Si", 0.9999, 0.8322, 0.0564], ["Si", 0.9992, 0.3336, 0.0558], ["C", 0.1667, 0.5, 0.0701], ["C", 0.3333, 0.8333, 0.0701], ["C", 0.1667, 1.0, 0.0701], ["C", 0.3333, 0.3333, 0.0701], ["C", 0.5, 0.6667, 0.0701], ["C", 0.5, 0.1667, 0.0701], ["C", 0.6667, 0.5, 0.0701], ["C", 0.8333, 0.8333, 0.0701], ["C", 0.6667, 1.0, 0.0701], ["C", 0.8333, 0.3333, 0.0701], ["C", 0.0, 0.6667, 0.0701], ["C", 0.0, 0.1667, 0.0701], ["Si", 0.1667, 0.5, 0.1123], ["Si", 0.3333, 0.8333, 0.1123], ["Si", 0.1667, 1.0, 0.1123], ["Si", 0.3333, 0.3333, 0.1123], ["Si", 0.5, 0.6667, 0.1123], ["Si", 0.5, 0.1667, 0.1123], ["Si", 0.6667, 0.5, 0.1123], ["Si", 0.8333, 0.8333, 0.1123], ["Si", 0.6667, 1.0, 0.1123], ["Si", 0.8333, 0.3333, 0.1123], ["Si", 0.0, 0.6667, 0.1123], ["Si", 0.0, 0.1667, 0.1123], ["C", 0.1667, 0.6667, 0.1264], ["C", 0.3333, 0.0, 0.1264], ["C", 0.1667, 0.1667, 0.1264], ["C", 0.3333, 0.5, 0.1264], ["C", 0.5, 0.8333, 0.1264], ["C", 0.5, 0.3333, 0.1264], ["C", 0.6667, 0.6667, 0.1264], ["C", 0.8333, 0.0, 0.1264], ["C", 0.6667, 0.1667, 0.1264], ["C", 0.8333, 0.5, 0.1264], ["C", 0.0, 0.8333, 0.1264], ["C", 0.0, 0.3333, 0.1264], ["Si", 0.1667, 0.6667, 0.1685], ["Si", 0.3333, 0.0, 0.1685], ["Si", 0.1667, 0.1667, 0.1685], ["Si", 0.3333, 0.5, 0.1685], ["Si", 0.5, 0.8333, 0.1685], ["Si", 0.5, 0.3333, 0.1685], ["Si", 0.6667, 0.6667, 0.1685], ["Si", 0.8333, 0.0, 0.1685], ["Si", 0.6667, 0.1667, 0.1685], ["Si", 0.8333, 0.5, 0.1685], ["Si", 0.0, 0.8333, 0.1685], ["Si", 0.0, 0.3333, 0.1685], ["C", 1.0, 0.5, 0.1824], ["C", 0.1667, 0.8333, 0.1824], ["C", 0.0, 0.0, 0.1824], ["C", 0.1667, 0.3333, 0.1824], ["C", 0.3333, 0.6667, 0.1824], ["C", 0.3333, 0.1667, 0.1824], ["C", 0.5, 0.5, 0.1824], ["C", 0.6667, 0.8333, 0.1824], ["C", 0.5, 1.0, 0.1824], ["C", 0.6667, 0.3333, 0.1824], ["C", 0.8333, 0.6667, 0.1824], ["C", 0.8333, 0.1667, 0.1824], ["Si", 1.0, 0.5, 0.2246], ["Si", 0.1667, 0.8333, 0.2246], ["Si", 0.0, 0.0, 0.2246], ["Si", 0.1667, 0.3333, 0.2246], ["Si", 0.3333, 0.6667, 0.2246], ["Si", 0.3333, 0.1667, 0.2246], ["Si", 0.5, 0.5, 0.2246], ["Si", 0.6667, 0.8333, 0.2246], ["Si", 0.5, 1.0, 0.2246], ["Si", 0.6667, 0.3333, 0.2246], ["Si", 0.8333, 0.6667, 0.2246], ["Si", 0.8333, 0.1667, 0.2246], ["C", 0.1667, 0.6667, 0.2387], ["C", 0.3333, 0.0, 0.2387], ["C", 0.1667, 0.1667, 0.2387], ["C", 0.3333, 0.5, 0.2387], ["C", 0.5, 0.8333, 0.2387], ["C", 0.5, 0.3333, 0.2387], ["C", 0.6667, 0.6667, 0.2387], ["C", 0.8333, 0.0, 0.2387], ["C", 0.6667, 0.1667, 0.2387], ["C", 0.8333, 0.5, 0.2387], ["C", 0.0, 0.8333, 0.2387], ["C", 0.0, 0.3333, 0.2387], ["H", 0.1667, 0.6667, 0.2626], ["H", 0.3333, 0.0, 0.2626], ["H", 0.1667, 0.1667, 0.2626], ["H", 0.3333, 0.5, 0.2626], ["H", 0.5, 0.8333, 0.2626], ["H", 0.5, 0.3333, 0.2626], ["H", 0.6667, 0.6667, 0.2626], ["H", 0.8333, 0.0, 0.2626], ["H", 0.6667, 0.1667, 0.2626], ["H", 0.8333, 0.5, 0.2626], ["H", 0.0, 0.8333, 0.2626], ["H", 0.0, 0.3333, 0.2626], ["O", 0.1604, 0.2688, 0.8079], ["Ti", 0.2652, 0.2197, 0.8319], ["O", 0.992, 0.8248, 0.9179], ["O", 0.8497, 0.5078, 0.685], ["O", 0.5587, 0.3508, 0.9065], ["Ti", 0.8216, 0.8554, 0.8039], ["O", 0.3397, 0.5385, 0.702], ["O", 0.1623, 0.8364, 0.9618], ["Ti", 0.6579, 0.6578, 0.8481], ["O", 0.668, 0.4824, 0.8516], ["O", 0.5708, 0.9159, 0.8583], ["O", 0.3332, 0.0657, 0.6976], ["Ti", 0.001, 0.976, 0.7504], ["O", 0.3371, 0.6486, 0.6484], ["Si", 0.4487, 0.2626, 0.7733], ["O", 0.6783, 0.884, 0.7879], ["O", 0.6516, 0.156, 0.8906], ["Si", 0.3866, 0.5065, 0.8796], ["Ti", 0.5178, 0.6775, 0.6723], ["O", 0.1565, 0.6399, 0.696], ["O", 0.1688, 0.3518, 0.6465], ["O", 0.2108, 0.2246, 0.6983], ["O", 0.4619, 0.1516, 0.7506], ["Si", 0.0826, 0.2909, 0.7792], ["O", 0.5193, 0.6353, 0.8211], ["O", 0.6724, 0.1941, 0.6961], ["Ti", 0.9391, 0.3957, 0.8259], ["O", 0.4949, 0.8179, 0.6936], ["O", 0.047, 0.186, 0.7482], ["O", 0.4386, 0.1649, 0.8596], ["O", 0.9963, 0.5239, 0.9638], ["Ti", 0.8677, 0.8461, 0.6745], ["O", 0.559, 0.6194, 0.883], ["Ti", 0.8359, 0.0003, 0.9423], ["O", 0.1688, 0.057, 0.8553], ["O", 0.2777, 0.0255, 0.9077], ["Ti", 0.1211, 0.9856, 0.9328], ["O", 0.353, 0.1785, 0.8021], ["O", 0.9837, 0.9873, 0.6478], ["O", 0.6914, 0.8537, 0.9636], ["Ti", 0.5004, 0.3334, 0.9444], ["O", 0.9782, 0.797, 0.6968], ["Si", 0.0532, 0.1914, 0.7099], ["O", 0.041, 0.5089, 0.8587], ["Ti", 0.6173, 0.2926, 0.8737], ["O", 0.3524, 0.3829, 0.8545], ["Ti", 0.7057, 0.6406, 0.7356], ["O", 0.4962, 0.3473, 0.6913], ["Ti", 0.358, 0.4923, 0.7427], ["O", 0.4612, 0.9718, 0.9633], ["O", 0.9372, 0.0176, 0.7079], ["O", 0.7706, 0.661, 0.8078], ["Ti", 0.1403, 0.311, 0.9253], ["O", 0.3908, 0.6875, 0.7522], ["O", 0.5022, 0.4856, 0.9633], ["Si", 0.6678, 0.1601, 0.6611], ["O", 0.8112, 0.1633, 0.6472], ["O", 0.5245, 0.0194, 0.6477], ["Ti", 0.3404, 0.7392, 0.7165], ["O", 0.7487, 0.9837, 0.9068], ["O", 0.3218, 0.4132, 0.9103], ["O", 0.9906, 0.9846, 0.9659], ["O", 0.0299, 0.5078, 0.6477], ["O", 0.3228, 0.1788, 0.6479], ["Ti", 0.38, 0.7857, 0.8515], ["Ti", 0.4973, 0.735, 0.7898], ["O", 0.3192, 0.6087, 0.8705], ["O", 0.6738, 0.8248, 0.6484], ["O", 0.6444, 0.3249, 0.9639], ["O", 0.7544, 0.3175, 0.8378], ["O", 0.9277, 0.5264, 0.8041], ["O", 0.3292, 0.1724, 0.9625], ["O", 0.9424, 0.2833, 0.7938], ["Si", 0.0421, 0.5272, 0.8946], ["O", 0.3788, 0.7772, 0.8112], ["Si", 0.6134, 0.9882, 0.8915], ["O", 0.8915, 0.521, 0.9061], ["Si", 0.3412, 0.2085, 0.6831], ["O", 0.3255, 0.8774, 0.7355], ["O", 0.7083, 0.4751, 0.7335], ["Ti", 0.7406, 0.4775, 0.8135], ["O", 0.0533, 0.1135, 0.919], ["O", 0.993, 0.0016, 0.7902], ["O", 0.3321, 0.6813, 0.9627], ["O", 0.7988, 0.8492, 0.844], ["Si", 0.3271, 0.0257, 0.7323], ["Ti", 0.6797, 0.3734, 0.6988], ["O", 0.6626, 0.3035, 0.6472], ["O", 0.8433, 0.1497, 0.9629], ["Ti", 0.0198, 0.673, 0.6753], ["Ti", 0.9674, 0.6463, 0.9381], ["O", 0.8384, 0.6578, 0.9638], ["O", 0.8501, 0.6947, 0.6477], ["O", 0.5055, 0.5307, 0.6473], ["O", 0.1939, 0.4447, 0.7638], ["O", 0.1637, 0.3363, 0.9646], ["O", 0.6059, 0.3742, 0.7864], ["O", 0.4617, 0.8784, 0.909], ["O", 0.1752, 0.0003, 0.7462], ["O", 0.3707, 0.334, 0.754], ["Ti", 0.3318, 0.8192, 0.9392], ["Ti", 0.158, 0.4748, 0.673], ["O", 0.0425, 0.3846, 0.9077], ["O", 0.6794, 0.7024, 0.698], ["O", 0.2758, 0.8745, 0.86], ["O", 0.553, 0.6027, 0.7585], ["O", 0.1464, 0.8078, 0.6474], ["Si", 0.2859, 0.0226, 0.8713], ["O", 0.035, 0.3242, 0.6988], ["O", 0.8523, 0.7916, 0.7553], ["O", 0.1543, 0.6747, 0.9138]]}, "definitions": "The barrier for holes is the channel's valence edge less the insulator's, and that for electrons is the insulator's conduction edge less the channel's. By our own rule, the glass's valence edge passes over one filled level for every 20 anions, which in oxides usually puts it 0.2 to 0.7 eV under the highest, and with nitrogen can put it further. Its conduction edge passes over up to as many empty levels that are spread over fewer than ten atoms.", "run_times": ["r²SCAN and HSE06 on the channel's crystal (8 atoms): 8 s on 16 vCPUs (Intel Xeon).", "melt, quench and vibrations of the glass with PET-MAD, 6 runs (108 atoms): 1,566 to 6,342 s each on 4 vCPUs (AMD EPYC, Intel Xeon).", "r²SCAN relaxation of the glass in the DFT code, 6 runs (108 atoms): 240 to 844 s each on 16 vCPUs (AMD EPYC, Intel Xeon).", "levels of the glass in the DFT code, once with HSE06 and twice with dielectric-dependent PBE0, 6 runs (108 atoms): 323 to 597 s each on 16 vCPUs (AMD EPYC, Intel Xeon).", "melt and quench of the insulator on the channel with PET-MAD, 10 runs (279 atoms): 758 to 2,045 s each on 16 vCPUs (AMD EPYC, Intel Xeon).", "r²SCAN relaxation of the stack in the DFT code, 10 runs (375 atoms): 203 to 342 s each on 16 vCPUs (AMD EPYC, Intel Xeon)."]}